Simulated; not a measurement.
{"formula": "Ti6MnFe5", "space_group": "Cmmm", "property": "magnetic ground state among collinear orders", "method": {"name": "r²SCAN", "program": "dft", "known_error": "On metals of V to Ni other than oxides and halides in our tests, it told rightly whether a magnet has a net moment or is an antiferromagnet in 82 of 96, made strong magnets' net moments 14% too large on average, and gave moments to 13 of 22 that have no magnetic order. Its competing phases and elements may have used any of our builds. Put on one zero, their energies agreed within 0.13 meV per atom in nine of ten, but about one magnetic run in fifty ended in another state."}, "values": {"magnetic_order": "none", "kind_of_order_is_decided_in_this_method": true, "net_moment_μB_per_formula_unit": 0.0}, "structure": {"cell": {"a": 4.158, "b": 12.472, "c": 5.882}, "sites": [["Ti", "4k", 0, 0, 0.2485], ["Ti", "8n", 0, 0.334, 0.2492], ["Mn", "2b", 0.5, 0, 0], ["Fe", "2c", 0.5, 0, 0.5], ["Fe", "4i", 0, 0.1676, 0], ["Fe", "4j", 0, 0.1669, 0.5]], "relaxed_in": "r²SCAN", "starting_structure": "a calculated one from the Alexandria database"}, "ground_state": {"method": "r²SCAN", "program": "dft", "energy_above_hull_meV_per_atom": 0}, "notes_on_the_results": {"notes": ["This is the lowest state found from 18 collinear starts. With the two compared states relaxed and with the full k-points, this state lies 44 meV per Mn or Fe atom below the state whose large Mn and Fe spins are parallel."]}}